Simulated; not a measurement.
{"formula": "Na3LiCuTeO6", "space_group": "C2", "property": "orbital make-up of the electronic states", "method": {"name": "r²SCAN+U (U = 3 eV on Cu), with Löwdin's projections of the states", "program": "our DFT code", "known_error": "In our tests on eleven compounds of Cr to Ni, VASP's U, which acts on other orbitals than our DFT code's, gave the d states 1 to 9 points more of the valence edge, in one made the lowest empty state another band's, and moved the d states' centre up by up to 0.4 eV and the anion's p down by up to 0.6 in the five where those were compared, while another choice of orbitals often changes a share by 10 to 60% of itself."}, "notes": ["Our DFT code projects the states on free atoms' orbitals, made orthogonal by Löwdin's method, and our own script averages over energy, so counts and shares are approximate.", "A shell's centre is the mean energy of the middle 80% of its filled states, over all its element's atoms, and its marks are the means around their 10% and 90% points. Its count includes its share of the bonds, so a formally empty shell has one too.", "What a shell has below the lowest energy that is counted, as in the 2s bands of N, O and F, is left out, so its count can be short.", "Energies are from the valence-band top, and states are counted down to −12 eV, or −17 for Te 5s. A shell may have gaps between its marks, so its centre is a mean and needn't be a level. Weight in a distant band can pull a mark far out, and the centre too.", "The U lowers the filled states of the shell that it acts on and raises the empty ones, so these figures depend on its size.", "The shares of the highest filled and the lowest empty state are means over any states that are degenerate with them. Those within 0.3 eV can differ, since a flatter band nearby can outweigh that state.", "The rest of the states lies in shells that aren't named, such as most elements' outer s, or in no orbital, as between the atoms. Most metals' empty p shells aren't projected on, so their neighbours' counts and shares take in part of that weight.", "These states are calculated without spin–orbit coupling, which would split Te 5p.", "The remaining notes are on the crystal's structure and ground state.", "In our tests on ten oxides and oxychlorides of divalent Cu, the gap in r²SCAN with a U missed measured ones by 0.4 eV on average, and was from 1.0 too narrow to 0.4 too wide.", "r²SCAN+U can choose the wrong magnetic order, or give one to a crystal that really has none."], "caution": "The crystal's structure or ground state is in some doubt; see the notes after the results.", "structure": {"cell": {"a": 5.522, "b": 8.939, "c": 5.705, "beta": 111.6}, "sites": [["Na", "2a", 0, 0, 0], ["Na", "2a", 0, 0.3204, 0], ["Na", "2a", 0, 0.6708, 0], ["Li", "2b", 0, 0.1597, 0.5], ["Cu", "2b", 0, 0.8283, 0.5], ["Te", "2b", 0, 0.4911, 0.5], ["O", "4c", 0.2044, 0.6546, 0.709], ["O", "4c", 0.2111, 0.3428, 0.7237], ["O", "4c", 0.2408, 0.4897, 0.3167]], "relaxed_in": "r²SCAN+U (U = 3 eV on Cu)", "starting_structure": "a calculated one from the Open Quantum Materials Database"}, "values": {"filled_shells": {"Cu 3d": {"electrons_per_atom": 9.2, "centre_eV": -3.22, "lower_mark_eV": -5.2, "upper_mark_eV": -1.1}, "Te 5s": {"electrons_per_atom": 0.7, "centre_eV": -9.31, "lower_mark_eV": -9.5, "upper_mark_eV": -9.0}, "Te 5p": {"electrons_per_atom": 1.3, "centre_eV": -5.35, "lower_mark_eV": -5.8, "upper_mark_eV": -3.8}, "O 2p": {"electrons_per_atom": 5.2, "centre_eV": -2.49, "lower_mark_eV": -5.3, "upper_mark_eV": -0.8}}, "shares_within_0.3_eV_of_the_valence_band_top_percent": {"O 2p": 74, "Cu 3d": 23, "the rest": 2}, "shares_within_0.3_eV_of_the_conduction_band_bottom_percent": {"Cu 3d": 66, "O 2p": 29, "Te 5p": 1, "the rest": 4}, "shares_of_the_highest_filled_state_percent": {"O 2p": 67, "Cu 3d": 31, "the rest": 2}, "shares_of_the_lowest_empty_state_percent": {"Cu 3d": 67, "O 2p": 26, "Te 5p": 1, "the rest": 5}, "other_spins_edge_below_the_valence_band_top_eV": 0.15, "other_spins_edge_above_the_conduction_band_bottom_eV": 0.77, "top_and_bottom_have_opposite_spins": false}, "ground_state": {"method": "r²SCAN+U", "program": "our DFT code", "energy_above_hull_meV_per_atom": 10, "magnetic_order": "ferromagnetic", "kind_of_order_is_decided_in_this_method": false}, "notes_on_the_results": {"notes": ["The remaining notes are on the crystal's structure and ground state.", "The magnetic order is undecided, since the lowest states are too close to rank with confidence.", "The gap depends on the order: in r²SCAN+U and on the same k-points, another state, with opposed spins and no net moment, has a gap that is 0.06 eV wider.", "The electrons with a U may settle in several states, and this is the lowest that a search found in this cell."]}, "run_times": {"this_property": ["Our DFT code, r²SCAN+U single point with density of states (12 atoms, 180 k-points, 1,859-point k-mesh for the density of states, spin-polarised): 92 s on 16 vCPUs (Intel Xeon)."]}}